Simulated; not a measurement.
{"formula": "K3ScBr6", "space_group": "P2_1/c", "property": "effective masses", "method": {"name": "r²SCAN+rVV10 without spin–orbit coupling or phonons, as the bare bands' conductivity masses, averaged over each edge's carriers at 300 K", "program": "The DFT code and BoltzTraP2 26.3.1"}, "notes": ["A carrier's mass is the harmonic mean over directions.", "The distance to the next band is the least at one k-point, among the states within 0.1 eV of the edge.", "A density-of-states mass gives the effective density of states at 300 K, and can lie under the conductivity mass where a band isn't parabolic.", "Coordinates of k are in the reciprocal axes of the conventional cell.", "The remaining notes are on the crystal's structure and ground state.", "The gap of a halide in r²SCAN+rVV10 is typically 25 to 35% too narrow, by our tests."], "caution": "Some of these results are doubtful; see the notes after them.", "structure": {"cell": {"a": 7.411, "b": 8.155, "c": 13.096, "beta": 123.66}, "sites": [["K", "2a", 0, 0, 0], ["K", "4e", 0.2146, 0.0919, 0.752], ["Sc", "2d", 0.5, 0, 0.5], ["Br", "4e", 0.148, 0.1647, 0.4444], ["Br", "4e", 0.2812, 0.718, 0.4348], ["Br", "4e", 0.399, 0.0407, 0.2735]], "relaxed_in": "r²SCAN+rVV10", "starting_structure": "a calculated one from the Open Quantum Materials Database"}, "values": {"electron_mass_mₑ": 12, "electron_masses_by_direction_mₑ": {"along b": 9.6, "at 24° from [101]": 11, "at 12° from [10−1]": 16}, "electron_density_of_states_mass_mₑ": 7.8, "effective_density_of_conduction_states_at_300_K_per_cm3": 5.4e+20, "conduction_bottom_at": "Γ", "distance_to_the_next_conduction_band_eV": 0.0, "hole_mass_mₑ": 13, "hole_masses_by_direction_mₑ": {"normal to the ab plane": 7.1, "along a": 24, "along b": 24}, "hole_density_of_states_mass_mₑ": 15, "effective_density_of_valence_states_at_300_K_per_cm3": 1.5e+21, "valence_top_at": "zone-boundary point k = (0.5, 0, 0)", "distance_to_the_next_valence_band_eV": 0.0}, "ground_state": {"method": "r²SCAN+rVV10", "program": "dft", "energy_above_hull_meV_per_atom": 12, "magnetic_order": "none"}, "notes_on_the_results": {"notes": ["With spin–orbit coupling the valence top is at Γ, so the holes' masses may differ from these.", "The remaining notes are on the crystal's structure and ground state.", "The crystal lies 12 meV per atom above another structure of this formula, one built by analogy with a form of K₃ScCl₆, in space group P2_1/c too but with its atoms arranged differently."], "on_the_method": {"known_error": "We have no test on bands as narrow as its electrons' and holes', whose masses depend strongly on the functional, and whose real carriers often hop as small polarons."}}, "run_times": {"this_property": ["r²SCAN+rVV10 single point with band energies, 5 runs (20 atoms, 18 k-points): from 11 s (bands at 32 k-points) to 51 s (bands at 320 k-points) on 16 vCPUs, summing to 2.5 min.", "BoltzTraP2, band interpolation and Boltzmann transport (20 atoms, 18 bands, 284 irreducible k-points): 6 s on 4 vCPUs (Intel Xeon).", "Together these used 40 vCPU-minutes."]}}